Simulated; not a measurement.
{"formula": "MgPdPt", "space_group": "Pnma", "property": "Bader charges", "method": {"name": "r²SCAN, with Bader's analysis of the density", "program": "our DFT code", "known_error": "In our tests on over 100 crystals, our DFT code's and VASP's mean charges of an element differed by 0.01 e in the median, and by about 0.3 e at most, in perchlorates, where our DFT code's match a calculation with all the electrons."}, "notes": ["A Bader charge is not an oxidation state: in a salt it's usually smaller, and in an alloy it also counts how the atoms share the space.", "Our own script averages the atoms' charges, and gives any maximum of the density on a bond between two like atoms of a non-metal or metalloid to those atoms.", "Electrons between the atoms, as in an electride, count as an atom's unless the density has a maximum there.", "The values leave out spin–orbit coupling."], "values": {"mean_charges_e": {"Mg": 1.62, "Pd": -0.6, "Pt": -1.02}, "mean_basin_volumes_Å3": {"Mg": 5.3, "Pd": 18.9, "Pt": 22.3}}, "structure": {"cell": {"a": 4.881, "b": 4.503, "c": 8.473}, "sites": [["Mg", "4c", 0.1567, 0.25, 0.1482], ["Pd", "4c", 0.1579, 0.25, 0.4891], ["Pt", "4c", 0.1717, 0.25, 0.8225]], "relaxed_in": "r²SCAN", "starting_structure": "a calculated one from the Alexandria database"}, "ground_state": {"method": "r²SCAN", "program": "our DFT code", "energy_above_hull_meV_per_atom": 57, "magnetic_order": "none"}, "run_times": {"this_property": ["Our DFT code, r²SCAN single point with Bader charges (12 atoms, 448 k-points): 25 s on 4 vCPUs (AMD EPYC)."]}}